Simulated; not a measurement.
{"formula": "LaNiRhSnAs", "space_group": "P4/nmm", "property": "optical response and colour of a metal", "method": {"name": "r²SCAN", "program": "dft", "known_error": "In our tests on 21 metals, its reflectance near 633 nm missed the measured one by 4 percentage points in the median, but by 19 to 28 in copper, TiN and AuAl₂, and in an earlier test by 38 in VN."}, "notes": ["The spectrum is that of independent particles, without local fields or spin–orbit coupling. The free electrons' damping isn't calculated, but taken as 0.1 eV. The transitions between bands are smeared by 0.1 eV, and their lifetimes, which would smooth peaks and dips, are left out.", "A reflectance is a flat surface's at normal incidence, and the colour is that of its mirror reflection in daylight. They and ε are means over polarisations. The film is free-standing and has that mean ε, and the sunlight is AM1.5G. The sphere is far smaller than the wavelength, and a value for a range is a mean over photon energy.", "r²SCAN misplaces the f levels of La, so the transitions from or to them are unreliable.", "The lowest plasmon is taken as the first energy at which ε₁ rises through zero with an ε₂ under 2, or under 5 if that zero is sharp. The strongest peak of energy loss can lie far higher. Over 8 eV ε₁ often grazes zero, so the plasmon can be many eV wide, and another zero could have counted. Its energy hasn't been tested against measurement."], "structure": {"origin_choice": 2, "cell": {"a": 4.43, "c": 9.918}, "sites": [["La", "2c", 0.25, 0.25, 0.2681], ["Ni", "2c", 0.25, 0.25, 0.594], ["Rh", "2a", 0.75, 0.25, 0], ["Sn", "2c", 0.25, 0.25, 0.8566], ["As", "2b", 0.75, 0.25, 0.5]], "relaxed_in": "r²SCAN", "starting_structure": "a calculated one from the Open Quantum Materials Database"}, "values": {"unscreened_plasma_energy_of_free_electrons_eV": 3.34, "least_unscreened_plasma_energy_over_polarisations_eV": 2.7, "polarisation_of_plasmon_and_onset": "across c", "lowest_plasmon_eV": 14.59, "interband_onset_eV": null, "reflectance_percent": {"450 nm": 47, "550 nm": 50, "633 nm": 52, "650 nm": 52}, "permittivity_at_633_nm": {"ε1": 0.56, "ε2": 17}, "interband_ε2": {"0.5 eV": 33, "0.75 eV": 51, "1 eV": 35, "1.25 eV": 25, "1.5 eV": 22, "2 eV": 17, "3 eV": 10, "5 eV": 7.6}, "colour_CIELAB": {"L*": 76, "a*": 1, "b*": 3, "C*": 3}, "sunlight_absorbed_by_an_opaque_piece_percent": 46, "daylight_through_a_10_nm_film_percent": 28, "width_of_hyperbolic_range_eV": 0.0, "absorption_of_a_small_sphere_in_water_um2_per_um3": {"400 to 700 nm": 17, "700 to 1350 nm": 5.8}, "mean_interband_ε2_from_800_to_2500_nm": 34}, "ground_state": {"method": "r²SCAN", "program": "dft", "energy_above_hull_meV_per_atom": 76, "magnetic_order": "none"}, "notes_on_the_results": {"notes": ["The free electrons' plasma energy is 3.34 eV (3.6 across c and 2.7 along c). The plasmon is given for light polarised across c, where the crystal conducts best. That polarisation's ε₁ first rises through zero at 0.53 eV, but with an ε₂ of 45 that is too damped to count as a plasmon. The lowest zero that is sharp, or has little loss, is the plasmon at 14.59 eV.", "Up to 8 eV, the mean ε₂ of the transitions between bands has a local peak of 50 at 0.8 eV. For light polarised across c, the ε₂ of the transitions between bands is already over 1 at 0.3 eV, the lowest energy that is looked at, so no onset is given. A clear window, in which it stays under 1 just above the plasmon, is looked for only where the plasmon lies under 5 eV.", "At 633 nm, by axis, ε is −2.8 + 18i across c and 7.3 + 17i along c. Depending on the polarisation, it reflects 55% across c and 46% along c, a contrast of 9 points.", "The absorption of a small sphere of it in water has no strong, clear peak between 0.5 and 5 eV, but rises to 61 μm² per μm³ by 5 eV. The sphere's plasmon needs ε₁ near −3.5 and a small ε₂.", "From 1.07 eV to 2.19 eV, ε₁ is negative for one polarisation and positive for another, and that is the widest of several such stretches. But to count as hyperbolic it has to be larger in size than ε₂ in both, and no such range is 0.05 eV wide. Within that stretch it comes nearest at 1.24 eV, where ε is −6.3 + 29i across c and 6.0 + 21i along c."]}, "run_times": {"this_property": ["r²SCAN single point with independent-particle optics (10 atoms, 294 k-points, 147-point k-mesh for the optics, 177 bands, k·p interpolation between the k-points): 3.5 min on 4 vCPUs (Intel Xeon)."]}}